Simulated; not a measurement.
{"formula": "Sc2CoCuSn2", "space_group": "P3m1", "property": "Bader charges", "method": {"name": "r²SCAN, with Bader's analysis of the density", "program": "our DFT code", "known_error": "In our tests on over 100 crystals, our DFT code's and VASP's mean charges of an element differed by 0.01 e in the median, and by about 0.3 e at most, in perchlorates, where our DFT code's match a calculation with all the electrons."}, "notes": ["A Bader charge is not an oxidation state: in a salt it's usually smaller, and in an alloy it also counts how the atoms share the space.", "Our own script averages the atoms' charges, and gives any maximum of the density on a bond between two like atoms of a non-metal or metalloid to those atoms.", "Electrons between the atoms, as in an electride, count as an atom's unless the density has a maximum there.", "The values leave out spin–orbit coupling.", "The remaining notes are on the crystal's structure and ground state.", "r²SCAN puts the magnetic metals Cr, Fe and Co too low in energy beside many of their compounds, so one that has been made can seem unstable, most of all where that element is among its competing phases.", "A non-collinear magnetic order, of which none was calculated, may be lower.", "r²SCAN can give a metal moments that are too large, or that the real one lacks, and can choose the wrong order."], "caution": "The crystal's structure or ground state is in some doubt; see the notes after the results.", "values": {"mean_charges_e": {"Sc": 1.52, "Co": -0.66, "Cu": -0.68, "Sn": -0.85}, "mean_basin_volumes_Å3": {"Sc": 11.8, "Co": 17.9, "Cu": 17.8, "Sn": 26.9}}, "structure": {"cell": {"a": 4.39, "c": 6.779}, "sites": [["Sc", "1a", 0, 0, 0], ["Sc", "1a", 0, 0, 0.4893], ["Co", "1b", "1/3", "2/3", 0.1793], ["Cu", "1c", "2/3", "1/3", 0.6629], ["Sn", "1b", "1/3", "2/3", 0.7668], ["Sn", "1c", "2/3", "1/3", 0.2598]], "relaxed_in": "r²SCAN", "starting_structure": "a calculated one, made by putting other elements into a structure from the Materials Project or the Crystallography Open Database and relaxing it with the learned potential PET-OMat"}, "ground_state": {"method": "r²SCAN", "program": "our DFT code", "energy_above_hull_meV_per_atom": 41, "magnetic_order": "antiferromagnetic"}, "notes_on_the_results": {"notes": ["The remaining notes are on the crystal's structure and ground state.", "In its magnetic order, a distortion shifts atoms by up to 0.01 Å, which is averaged out in the structure that is given."]}, "run_times": {"this_property": ["Our DFT code, r²SCAN single point with Bader charges (12 atoms, 384 k-points, spin-polarised): 92 s on 16 vCPUs (AMD EPYC)."]}}